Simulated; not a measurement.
{"formula": "CsFeCr2O8", "space_group": "P-3", "property": "refractive index and optical absorption", "method": {"name": "r²SCAN+U by independent particles, moved to HSE06's gap, without excitons, local fields, phonons or spin–orbit coupling", "program": "dft", "known_error": "We have no test on magnets, and in our tests on 54 other crystals with direct gaps over 1.2 eV, it missed the refractive index measured below the gap by 3% on average."}, "notes": ["In a magnet one shift for all transitions is crude, and those within an ion's own shell, which colour many such crystals, are missing.", "The onsets share the error of HSE06's gap. In our tests on 44 magnetic insulators of 3d metals, HSE06 missed the measured gap, mostly an edge of absorption, by 0.7 eV on average, and was usually too wide.", "The remaining notes are on the crystal's structure and ground state.", "In our tests on oxides, the gap in r²SCAN with a U missed measured ones by 0.5 eV on average, and was about as often too wide as too narrow.", "r²SCAN+U can choose the wrong magnetic order, or give one to a crystal that really has none."], "caution": "Some of these results are doubtful; see the notes after them.", "values": {"refractive_index_at_long_wavelengths": 2.05, "electronic_permittivity": 4.22, "refractive_index_at_589_nm": 2.17, "refractive_index_at_589_nm_by_polarisation": {"across c": 2.17, "along c": 2.15}, "birefringence_at_long_wavelengths": 0.009, "birefringence_at_589_nm": 0.024, "abbe_number": 12, "onset_of_direct_absorption_at_1_per_μm_eV": 3.48, "onset_above_band_gap_eV": 0.22, "onset_of_direct_absorption_at_10_per_μm_eV": 3.68, "direct_absorption_at_589_nm_per_μm": 0, "efficiency_of_an_ideal_solar_cell_0.5_μm_thick_by_direct_absorption_percent": 1.5}, "structure": {"cell": {"a": 5.31, "c": 8.208}, "sites": [["Cs", "1a", 0, 0, 0], ["Fe", "1b", 0, 0, 0.5], ["Cr", "2d", "1/3", "2/3", 0.2945], ["O", "2d", "1/3", "2/3", 0.0994], ["O", "6g", 0.0898, 0.3375, 0.3572]], "relaxed_in": "r²SCAN+U (U = 2.5 eV on Fe and 1 eV on Cr)", "starting_structure": "a calculated one from the Alexandria database"}, "ground_state": {"method": "r²SCAN+U", "program": "dft", "energy_above_hull_meV_per_atom": 0, "magnetic_order": "antiferromagnetic"}, "notes_on_the_results": {"notes": ["Every transition is moved up by 0.96 eV, which makes the least direct gap 3.30 eV, as in HSE06. The band gap in HSE06 is 3.26 eV, and without phonons nothing is absorbed between the two.", "The transition across r²SCAN+U's least direct gap is forbidden or nearly so: its Kane energy 2|p|²/m is under 0.01 eV. The first transition at that point whose mean Kane energy is 1 eV or more lies 0.90 eV higher.", "Some polarisation reaches 1 per μm at 3.41 eV, and at 3.55 eV all of them do, a spread of 0.13 eV.", "Up to 10 eV, the mean ε₂, smoothed by 0.1 eV, has peaks of 5.6 at 4.2 eV, 5.0 at 6.3 eV, 3.0 at 8.3 eV and 3.1 at 9.0 eV.", "The order of its spins splits polarisations that the given structure makes alike, so the spread of the onsets is unsure, and the birefringence may owe something to that order."]}, "run_times": {"this_property": ["HSE06 single point with band energies (24 atoms, 24 k-points, bands at 6 k-points, spin-polarised): 2.0 min on 16 vCPUs (Intel Xeon).", "r²SCAN+U single point with independent-particle optics (24 atoms, 96 k-points, 212 bands, k·p interpolation between the k-points, spin-polarised): 3.2 min on 16 vCPUs (Intel Xeon).", "r²SCAN+U single point with independent-particle optics (24 atoms, 96 k-points, 1 k-point for the optics, 67 empty bands, spin-polarised): 2.3 min on 16 vCPUs (Intel Xeon).", "Together these used 2.0 vCPU-hours."]}}